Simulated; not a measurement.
{"formula": "CaRh4P2", "space_group": "P4_2/mnm", "property": "relaxed structure and formation energy", "method": {"name": "r²SCAN", "program": "dft", "known_error": "On compounds other than oxides and halides in our tests, it missed measured formation enthalpies by 0.06 eV per atom and volumes by 1.6% on average. Its competing phases and elements may have used any of our builds. Put on one zero, their energies agreed within 0.13 meV per atom in nine of ten, but about one magnetic run in fifty ended in another state."}, "notes": ["A learned potential took the relaxation's first steps, and DFT finished it. No distortion of lower symmetry was looked for, except any that an order of spins or orbitals brings, so the crystal may be unstable against one.", "The hull is built from a list of measured and predicted phases of these elements, in the same method. Most of those were relaxed by a learned potential and then loosely by DFT, which in a few left the potential's cell as it was.", "In our tests the cohesive energies of 22 transition metals missed by 0.4 eV per atom on average, and a compound carries its elements' errors in proportion.", "The states at the Fermi level are averaged over about 0.1 eV.", "The formation energy is relative to fcc Ca, fcc Rh and black P (measured enthalpies usually start from red P or else from white P, which lies higher).", "Our list of phases has no other structure of this formula, so none was compared."], "values": {"formation_energy_eV_per_atom": -0.87, "energy_above_hull_meV_per_atom": 44, "cohesive_energy_eV_per_atom": 5.24, "band_gap_eV": 0.0, "states_at_fermi_level_per_eV_per_atom": 0.45, "unenhanced_sommerfeld_coefficient_mJ_per_K2_per_mol_of_atoms": 1.05, "density_g_per_cm3": 8.12, "volume_Å3_per_atom": 15.0, "magnetic_order": "none", "dimensions_of_bonding": 3, "is_polar": false, "nearest_neighbours_Å": {"Rh–P": 2.39, "Ca–P": 2.86}, "neighbours": {"Ca": "6 P (2 at 2.86 and 4 at 3.10 Å) and 8 Rh at 3.12 Å [CaP₆ octahedron, angles 72 to 108°]", "Rh": "3 P (2 at 2.39 and 1 at 2.42 Å) and 6 Rh (4 at 2.72, 1 at 2.73 and 1 at 2.86 Å)", "P": "6 Rh (4 at 2.39 and 2 at 2.42 Å) and 3 Ca (1 at 2.86 and 2 at 3.10 Å)"}, "shortest_distances_of_other_pairs_Å": {"Ca–Ca": 3.64}, "lowest_mixture_of_other_formulas": [{"formula": "Ca5Rh19P12", "space_group": "P-62m", "share_of_atoms": 0.857, "formation_energy_eV_per_atom": -1.03, "structure_is_from": "the Materials Project"}, {"formula": "CaRh2", "space_group": "P6_3/mmc", "share_of_atoms": 0.071, "formation_energy_eV_per_atom": -0.448, "structure_is_by_analogy": true}, {"formula": "Rh", "share_of_atoms": 0.071}], "energy_above_that_mixture_meV_per_atom": 44}, "structure": {"cell": {"a": 7.595, "c": 3.64}, "sites": [["Ca", "2a", 0, 0, 0], ["Rh", "8i", 0.1746, 0.571, 0], ["P", "4f", 0.2661, 0.2661, 0]], "relaxed_in": "r²SCAN", "before_relaxation": {"source": "a calculated one from the Alexandria database", "space_group": "P4_2/mnm", "cell": {"a": 7.646, "c": 3.678}, "sites": [["Ca", "2a", 0, 0, 0], ["Rh", "8i", 0.1751, 0.5706, 0], ["P", "4f", 0.265, 0.265, 0]]}}, "notes_on_the_results": {"notes": ["Through its 6 P, Ca shares edges with 2 Ca and 12 Rh, and corners with 8 Ca (Ca–P–Ca 144°) and 12 Rh. Through its 3 P, Rh shares edges with 3 Ca and 1 Rh, and corners with 3 Ca and 13 Rh (Rh–P–Rh 69 to 144°).", "No lower state came from starting with parallel spins."]}, "run_times": {"relaxation_and_ground_state": ["The learned potential PET-MAD, first guess at the structure, which DFT may not use (14 atoms): 14 s on 4 vCPUs (AMD EPYC).", "r²SCAN single point, 5 runs (14 atoms): from 18 s (160 k-points, light settings) to 37 s (448 k-points) on 4 vCPUs (Intel Xeon), summing to 2.3 min.", "r²SCAN relaxation (14 atoms, 180 k-points, 6 steps): 14 s on 16 vCPUs (Intel Xeon).", "r²SCAN single point with band energies (14 atoms, 216 k-points, bands at 128 k-points): 14 s on 16 vCPUs (Intel Xeon).", "Together these used 18 vCPU-minutes."]}}